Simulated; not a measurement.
{"material": "NiAl(110) on MoSi-ended Mo₅Si₃(110) (W₅Si₃ structure)", "family": "metal films on silicides and a germanide", "design": {"metal": "NiAl(110)", "substrate": "Mo5Si3(110):MoSi"}, "interface": "NiAl(110) on MoSi-ended Mo₅Si₃(110) (W₅Si₃ structure)", "metal_structure": "caesium chloride", "model": "A clean film on a clean face, at 0 K. It is strained to a common cell with at least six of its atoms to a layer, and never to a smaller one or a multiple of that, even where the two lattices match, so it usually meets the face at many different sites. The work of adhesion is the work to part them, or twice the metal's surface energy if that is less. The contact angle follows from it by the Young–Dupré equation.", "method": "r²SCAN+rVV10 with PAW at 450 eV, in the DFT code. The learned potential PET-MAD searched for the face's reconstruction and the film's placing, and DFT relaxed the lowest that it found, with the ceramic's lower half held and the film's outer layers rigid. There is no dipole correction. Each material's crystal and surface energy, and an insulator's band edges, were calculated once beforehand, and aren't among this design's timed runs.", "check_against_measurements": {"summary": "No measurement of wetting was found for these crystals, so the values are unchecked. On insulating oxides and halides, the same method's changes were 0.73 J/m² off, against 0.84 for predicting none.", "properties": {}}, "warnings": ["This face's ending names its highest atoms, or an ionic crystal's highest cation, which needn't make up its whole outer plane.", "The film is perfectly ordered, and none of its elements is let gather at a face. Its contact angle is only formal."], "work_of_adhesion_J_per_m2": 3.59, "work_to_part_J_per_m2": 3.59, "work_to_part_before_sides_relax_J_per_m2": 4.65, "work_to_part_by_PET_MAD_J_per_m2": 2.89, "given_back_as_sides_relax_J_per_m2": {"film": 0.88, "ceramic": 0.18}, "contact_angle_degrees": 37, "metal_surface_energy_J_per_m2": 2.0, "ceramic_surface_energy_mean_of_both_faces_J_per_m2": 2.82, "first_layer_above_highest_ceramic_atom_angstrom": 1.86, "first_layer_to_nearest_ceramic_atom": {"Al–Mo": {"least_angstrom": 2.44, "mean_angstrom": 2.7, "film_atoms": 6, "film_atoms_near_the_least": 4, "near_means_within_angstrom": 0.35}, "Al–Si": {"least_angstrom": 2.52, "mean_angstrom": 3.15, "film_atoms": 6, "film_atoms_near_the_least": 3, "near_means_within_angstrom": 0.35}, "Ni–Mo": {"least_angstrom": 2.35, "mean_angstrom": 2.64, "film_atoms": 6, "film_atoms_near_the_least": 4, "near_means_within_angstrom": 0.35}, "Ni–Si": {"least_angstrom": 2.34, "mean_angstrom": 3.07, "film_atoms": 6, "film_atoms_near_the_least": 3, "near_means_within_angstrom": 0.35}}, "in_the_top_angstrom_of_a_cell_of_the_bare_face": "1 Si and 2 Mo", "area_angstrom2": 66.5, "film_principal_strains": [-0.0132, -0.0274], "angle_as_laid_between_film_shortest_in_plane_bond_and_face_shortest_repeat_degrees": 0.0, "k_mesh": [5, 2, 1], "crystals": ["Mo₅Si₃ is indexed in I4/mcm, with a = 9.626 Å, c = 4.884 Å, as DFT relaxed it. It started from the Crystallography Open Database's entry 1537674, which PET-MAD relaxed first.", "NiAl is indexed in Pm-3m, with a = 2.857 Å, as DFT relaxed it. It started from the Crystallography Open Database's entry 9008802, which PET-MAD relaxed first."], "structure_relaxed_by_PET_MAD": {"cell_angstrom": [[1.649, -4.597, 0.0], [12.814, 4.597, 0.0], [0.0, 0.0, 31.742]], "elements": ["Mo", "Mo", "Mo", "Mo", "Si", "Si", "Mo", "Mo", "Mo", "Mo", "Mo", "Mo", "Mo", "Mo", "Si", "Si", "Si", "Si", "Mo", "Mo", "Mo", "Mo", "Si", "Si", "Mo", "Mo", "Mo", "Mo", "Si", "Si", "Si", "Si", "Mo", "Mo", "Mo", "Mo", "Si", "Si", "Mo", "Mo", "Mo", "Mo", "Mo", "Mo", "Mo", "Mo", "Si", "Si", "Si", "Si", "Mo", "Mo", "Mo", "Mo", "Si", "Si", "Mo", "Mo", "Mo", "Mo", "Si", "Si", "Si", "Si", "Al", "Al", "Al", "Al", "Al", "Al", "Ni", "Ni", "Ni", "Ni", "Ni", "Ni", "Al", "Al", "Al", "Al", "Al", "Al", "Ni", "Ni", "Ni", "Ni", "Ni", "Ni", "Al", "Al", "Al", "Al", "Al", "Al", "Ni", "Ni", "Ni", "Ni", "Ni", "Ni", "Al", "Al", "Al", "Al", "Al", "Al", "Ni", "Ni", "Ni", "Ni", "Ni", "Ni"], "positions_angstrom": [[11.748, 1.605, 18.074], [6.178, -3.004, 18.0], [9.158, 0.693, 17.854], [3.547, -3.957, 17.907], [11.213, -1.162, 18.006], [4.12, -1.248, 18.047], [7.32, 2.656, 17.084], [1.778, -1.968, 17.111], [13.529, -0.33, 17.168], [6.331, -0.296, 17.129], [10.026, 2.301, 15.67], [4.429, -2.293, 15.653], [10.869, -0.01, 15.643], [3.613, -0.014, 15.69], [12.603, 1.928, 15.704], [7.01, -2.664, 15.671], [8.252, 0.376, 15.606], [2.659, -4.24, 15.634], [11.857, 4.249, 14.325], [6.269, -0.342, 14.333], [8.997, -1.955, 14.331], [1.762, -1.966, 14.338], [9.611, 3.432, 13.362], [4.015, -1.14, 13.37], [9.171, 0.695, 13.258], [3.586, -3.904, 13.268], [11.71, 1.604, 13.275], [4.471, 1.602, 13.273], [0.409, -1.148, 12.268], [7.637, -1.147, 12.266], [1.235, -3.447, 12.268], [6.815, 1.152, 12.266], [10.887, 3.906, 11.251], [5.305, -0.691, 11.251], [8.334, 2.99, 11.251], [2.751, -1.607, 11.251], [10.435, 1.149, 11.127], [3.203, 1.149, 11.127], [8.165, 0.335, 10.202], [0.934, 0.335, 10.202], [12.705, 1.964, 10.202], [5.474, 1.964, 10.202], [10.842, 0.014, 8.844], [3.611, 0.014, 8.844], [10.028, 2.284, 8.844], [4.446, -2.312, 8.844], [11.753, 4.216, 8.858], [6.171, -0.381, 8.858], [7.468, 2.679, 8.858], [1.886, -1.918, 8.858], [12.659, 1.947, 7.512], [5.428, 1.947, 7.512], [8.211, 0.352, 7.512], [2.629, -4.245, 7.512], [10.436, 1.149, 6.442], [3.204, 1.149, 6.442], [8.347, 2.994, 6.526], [2.764, -1.603, 6.526], [10.875, 3.901, 6.526], [5.292, -0.696, 6.526], [1.237, -3.448, 5.5], [6.819, 1.149, 5.5], [0.412, -1.149, 5.5], [7.644, -1.149, 5.5], [2.894, -0.511, 20.142], [1.561, -3.186, 19.721], [6.375, -2.924, 20.45], [9.451, 1.716, 20.184], [7.876, -0.914, 19.606], [12.759, -0.659, 20.04], [4.0, -2.708, 20.098], [0.54, -1.041, 19.383], [5.436, -0.64, 19.938], [10.33, -0.534, 20.098], [6.969, 1.322, 19.408], [11.972, 1.64, 20.443], [4.701, -1.711, 22.188], [3.097, -4.012, 22.123], [6.328, 0.523, 22.085], [11.081, 0.502, 22.244], [9.493, -1.787, 22.084], [12.736, 2.932, 22.164], [2.293, -1.76, 22.115], [13.518, 0.591, 22.184], [3.843, 0.531, 22.259], [8.697, 0.504, 22.174], [7.133, -1.712, 22.258], [10.279, 2.839, 22.155], [3.08, -0.598, 24.221], [1.494, -2.896, 24.221], [6.315, -2.896, 24.221], [9.487, 1.701, 24.221], [7.901, -0.598, 24.221], [12.722, -0.598, 24.221], [3.905, -2.896, 24.221], [0.67, -0.598, 24.221], [5.491, -0.598, 24.221], [10.312, -0.598, 24.221], [7.077, 1.701, 24.221], [11.898, 1.701, 24.221], [4.698, -1.747, 26.242], [3.112, -4.045, 26.242], [6.284, 0.552, 26.242], [11.105, 0.552, 26.242], [9.519, -1.747, 26.242], [12.691, 2.85, 26.242], [2.287, -1.747, 26.242], [13.515, 0.552, 26.242], [3.873, 0.552, 26.242], [8.694, 0.552, 26.242], [7.108, -1.747, 26.242], [10.28, 2.85, 26.242]]}, "structure_relaxed_by_DFT": {"cell_angstrom": [[1.649, -4.597, 0.0], [12.814, 4.597, 0.0], [0.0, 0.0, 31.742]], "elements": ["Mo", "Mo", "Mo", "Mo", "Si", "Si", "Mo", "Mo", "Mo", "Mo", "Mo", "Mo", "Mo", "Mo", "Si", "Si", "Si", "Si", "Mo", "Mo", "Mo", "Mo", "Si", "Si", "Mo", "Mo", "Mo", "Mo", "Si", "Si", "Si", "Si", "Mo", "Mo", "Mo", "Mo", "Si", "Si", "Mo", "Mo", "Mo", "Mo", "Mo", "Mo", "Mo", "Mo", "Si", "Si", "Si", "Si", "Mo", "Mo", "Mo", "Mo", "Si", "Si", "Mo", "Mo", "Mo", "Mo", "Si", "Si", "Si", "Si", "Al", "Al", "Al", "Al", "Al", "Al", "Ni", "Ni", "Ni", "Ni", "Ni", "Ni", "Al", "Al", "Al", "Al", "Al", "Al", "Ni", "Ni", "Ni", "Ni", "Ni", "Ni", "Al", "Al", "Al", "Al", "Al", "Al", "Ni", "Ni", "Ni", "Ni", "Ni", "Ni", "Al", "Al", "Al", "Al", "Al", "Al", "Ni", "Ni", "Ni", "Ni", "Ni", "Ni"], "positions_angstrom": [[11.716, 1.584, 18.053], [6.157, -3.028, 17.965], [9.166, 0.675, 17.809], [3.555, -3.96, 17.856], [11.222, -1.176, 17.964], [4.102, -1.265, 17.997], [7.296, 2.634, 17.081], [1.745, -1.972, 17.102], [13.549, -0.325, 17.162], [6.342, -0.291, 17.108], [10.014, 2.296, 15.625], [4.416, -2.311, 15.64], [10.853, -0.023, 15.628], [3.607, -0.038, 15.65], [12.582, 1.908, 15.696], [6.988, -2.681, 15.654], [8.252, 0.378, 15.572], [2.657, -4.246, 15.602], [11.846, 4.241, 14.323], [6.264, -0.344, 14.326], [8.982, -1.958, 14.324], [1.75, -1.971, 14.337], [9.6, 3.447, 13.361], [4.016, -1.158, 13.37], [9.157, 0.69, 13.245], [3.571, -3.911, 13.257], [11.73, 1.614, 13.261], [4.486, 1.607, 13.256], [0.414, -1.151, 12.264], [7.64, -1.15, 12.26], [1.237, -3.45, 12.264], [6.818, 1.149, 12.263], [10.887, 3.906, 11.251], [5.305, -0.691, 11.251], [8.334, 2.99, 11.251], [2.751, -1.607, 11.251], [10.435, 1.149, 11.127], [3.203, 1.149, 11.127], [8.165, 0.335, 10.202], [0.934, 0.335, 10.202], [12.705, 1.964, 10.202], [5.474, 1.964, 10.202], [10.842, 0.014, 8.844], [3.611, 0.014, 8.844], [10.028, 2.284, 8.844], [4.446, -2.312, 8.844], [11.753, 4.216, 8.858], [6.171, -0.381, 8.858], [7.468, 2.679, 8.858], [1.886, -1.918, 8.858], [12.659, 1.947, 7.512], [5.428, 1.947, 7.512], [8.211, 0.352, 7.512], [2.629, -4.245, 7.512], [10.436, 1.149, 6.442], [3.204, 1.149, 6.442], [8.347, 2.994, 6.526], [2.764, -1.603, 6.526], [10.875, 3.901, 6.526], [5.292, -0.696, 6.526], [1.237, -3.448, 5.5], [6.819, 1.149, 5.5], [0.412, -1.149, 5.5], [7.644, -1.149, 5.5], [2.926, -0.489, 20.088], [1.567, -3.174, 19.679], [6.385, -2.906, 20.396], [9.443, 1.732, 20.124], [7.908, -0.883, 19.636], [12.768, -0.663, 19.987], [4.006, -2.698, 20.042], [0.565, -1.014, 19.407], [5.438, -0.634, 19.809], [10.344, -0.507, 20.024], [6.968, 1.327, 19.378], [11.976, 1.638, 20.388], [4.698, -1.692, 22.102], [3.09, -4.021, 22.032], [6.329, 0.518, 22.004], [11.074, 0.501, 22.171], [9.488, -1.793, 21.99], [12.74, 2.937, 22.095], [2.293, -1.767, 22.029], [13.51, 0.59, 22.132], [3.839, 0.554, 22.201], [8.69, 0.491, 22.084], [7.126, -1.719, 22.228], [10.278, 2.842, 22.093], [3.08, -0.595, 24.148], [1.495, -2.894, 24.148], [6.316, -2.894, 24.148], [9.488, 1.703, 24.148], [7.902, -0.595, 24.148], [12.722, -0.595, 24.148], [3.905, -2.894, 24.148], [0.67, -0.595, 24.148], [5.491, -0.595, 24.148], [10.312, -0.595, 24.148], [7.077, 1.703, 24.148], [11.898, 1.703, 24.148], [4.698, -1.745, 26.168], [3.112, -4.043, 26.168], [6.284, 0.554, 26.168], [11.105, 0.554, 26.168], [9.519, -1.745, 26.168], [12.691, 2.852, 26.168], [2.288, -1.745, 26.168], [13.516, 0.554, 26.168], [3.874, 0.554, 26.168], [8.694, 0.554, 26.168], [7.108, -1.745, 26.168], [10.28, 2.852, 26.168]]}, "run_times": ["search of a film's placings with PET-MAD (112 atoms): 83 s on 16 vCPUs (AMD EPYC).", "r²SCAN+rVV10 relaxation of a slab, 5 runs (48 to 112 atoms): 66 to 678 s each on 16 vCPUs (AMD EPYC, Intel Xeon)."]}